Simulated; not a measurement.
{"formula": "MoSnSb", "space_group": "Fddd", "property": "Mössbauer parameters", "of": {"nucleus": "119Sn"}, "method": {"name": "r²SCAN", "program": "dft", "known_error": "In our tests its isomer shifts missed 27 measured ones by 0.12 mm/s on average, and its splittings were typically a quarter off, and too large for tin(II)."}, "notes": ["The parameters are for atoms at rest. Velocities are for the γ ray of 23.87 keV. The splitting has the sign of eQVzz, for the excited level's tabulated quadrupole moment Q of −132 mb (Stone, IAEA, INDC(NDS)-0833, 2021).", "The isomer shift is against CaSnO₃ or SnO₂, from the density at the nucleus by a straight line that is fitted to the measured shifts of 27 sites. How well it ranks similar crystals hasn't been tested.", "Spin–orbit coupling is left out, which can move the gradients at and beside Sn and Sb. In our tests it moved some heavy elements' by next to nothing, and Bi's in Bi₂Se₃ by over half.", "Where the asymmetry is near 1, the signs and Vzz's axis say little."], "structure": {"origin_choice": 2, "cell": {"a": 5.708, "b": 9.801, "c": 18.157}, "sites": [["Mo", "16g", 0.125, 0.125, 0.2554], ["Sn", "16g", 0.125, 0.125, 0.5455], ["Sb", "16f", 0.125, 0.2819, 0.125]], "relaxed_in": "r²SCAN", "starting_structure": "a calculated one from the Alexandria database"}, "values": {"sites": {"Sn": {"isomer_shift_mm_per_s": 2.07, "quadrupole_splitting_mm_per_s": -1.09, "Vzz_1e21_V_per_m2": 11.5, "asymmetry": 0.97, "Vzz_axis": "at 90° to its shortest bond (to Sn)"}}}, "ground_state": {"method": "r²SCAN", "program": "dft", "energy_above_hull_meV_per_atom": 127, "magnetic_order": "none"}, "notes_on_the_results": {"notes": ["By Löwdin's projections, Sn's valence shell holds 1.45 s and 2.58 p electrons, of which the p orbital along the axis of Vzz holds 0.80 electrons, and the two across it 0.89 each on average. These counts move charge from anions to cations, so they compare only between sites with like neighbours, and to about 0.03 electron. In our tests an imbalance of under 0.2 electron followed the gradient poorly. In a few test crystals an s electron was worth about +3.6 mm/s of shift, and a p electron −0.4."]}, "run_times": {"this_property": ["r²SCAN single point with electric field gradients, 2 runs (12 atoms): 10 s (375 k-points) and 34 s (768 k-points) on 16 vCPUs (Intel Xeon).", "r²SCAN single point (12 atoms, 375 k-points): 31 s on 16 vCPUs (Intel Xeon).", "Together these used 20 vCPU-minutes."]}}